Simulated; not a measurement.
{"formula": "RhSi", "space_group": "P2_1/c", "property": "relaxed structure and ground state", "method": {"name": "BLYP", "program": "dft", "in_general": "The crystal is relaxed with density functional theory in a plane-wave PAW code, using BLYP, a GGA functional, with spin. DFT starts from a learned potential's guess (PET-MAD or PET-OMat) where that lies near the starting structure, and from the starting structure too where the guess goes far. A few collinear magnetic orders are tried wherever a moment survives, and the relaxation keeps the starting symmetry unless such an order lowers it. All this is at 0 K, for perfectly ordered crystals, without zero-point energy, spin–orbit coupling, a Hubbard U or long-range dispersion forces."}, "values": {"volume_Å3_per_atom": 14.45, "density_g_per_cm3": 7.53, "formation_energy_eV_per_atom": -0.561, "band_gap_eV": 0.0, "magnetic_order": "none"}, "structure": {"cell": {"a": 4.716, "b": 4.594, "c": 5.83, "beta": 113.76}, "sites": [["Rh", "4e", 0.2033, 0.1332, 0.3657], ["Si", "4e", 0.2803, 0.6423, 0.5391]], "relaxed_in": "BLYP", "starting_structure": "a measured one from the Crystallography Open Database", "before_relaxation": {"space_group": "P2_1/c", "cell": {"a": 4.588, "b": 4.568, "c": 5.535, "beta": 115.92}, "sites": [["Rh", "4e", 0.1994, 0.1499, 0.3994], ["Si", "4e", 0.303, 0.638, 0.606]]}}, "measured": ["Measured at an unlisted temperature: a = 4.588 Å, b = 4.568 Å, c = 5.535 Å and β = 115.92° (Schellenberg et al., Journal of the Less-Common Metals 109, 261, 1985; COD 1540903). The relaxed volume is 10.8% larger. In the measured cell, the relaxed fractional coordinates put the farthest atom 0.34 Å from its measured place."], "notes_on_the_results": {"notes": ["Relaxed RhSi: space group P2_1/c, 8 atoms in the primitive cell, 14.45 Å³ per atom, 7.53 g/cm³", "Neighbours: Rh has 6 Si at 2.43 to 2.76 Å and 6 Rh at 2.87 to 3.17 Å. Si has 6 Rh at 2.43 to 2.76 Å and 2 Si at 2.64 and 2.82 Å.", "DFT ends in this structure both from the starting structure and from a learned potential's guess.", "Formation energy: −0.561 eV per atom, from fcc Rh (space group Fm-3m) and Si (space group Fd-3m).", "Magnetism: no moments. No lower state came from starting with parallel spins.", "Band gap (BLYP): none, as the valence and conduction bands overlap, by at least 0.38 eV. The density of states at the Fermi level, averaged over about 0.1 eV, is 0.16 per eV per atom."]}, "run_times": {"this_calculation": ["BLYP single point, 6 runs (8 atoms): from 6 s (294 k-points, light settings) to 13 s (810 k-points) on 4 vCPUs (AMD EPYC), summing to 50 s.", "BLYP relaxation (8 atoms, 350 k-points, 8 steps): 7 s on 16 vCPUs (AMD EPYC).", "BLYP relaxation, 2 runs (8 atoms, 150 k-points): 6 s (2 steps) and 9 s (6 steps) on 4 vCPUs (AMD EPYC).", "BLYP single point with band energies, 3 runs (8 atoms, 420 k-points): from 8 s (bands at 514 k-points) to 22 s (bands at 920 k-points) on 16 vCPUs (AMD EPYC), summing to 40 s.", "BLYP single point with band energies, 2 runs (8 atoms, 420 k-points): 9 s (bands at 26 k-points) and 9 s (bands at 15 k-points) on 4 vCPUs (AMD EPYC).", "Together these used 18 vCPU-minutes."]}}